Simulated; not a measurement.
{"formula": "MnTi4N5", "space_group": "I4/mmm", "property": "magnetic moments under pressure", "method": {"name": "r²SCAN, from cells of slightly less and more volume with the shape and atoms relaxed, at 0 K", "program": "dft", "known_error": "In our tests of r²SCAN on three strongly magnetic metals, the net moment's fall with pressure was within 12% of the measured one in two of them, but three times too small in YFe₂, and in 29 crystals whose d ln m/d ln V was 1 or more, another meta-GGA found no magnetic order in half, and typically differed by a factor of two in the rest."}, "notes": ["The remaining notes are on the crystal's structure and ground state.", "r²SCAN can give a metal moments that are too large, or that the real one lacks, and can choose the wrong order."], "values": {"log_moment_slope_with_log_volume": 0.71, "hydrostatic_bulk_modulus_GPa": 268}, "structure": {"cell": {"a": 2.982, "c": 21.309}, "sites": [["Mn", "2a", 0, 0, 0], ["Ti", "4e", 0, 0, 0.2009], ["Ti", "4e", 0, 0, 0.4011], ["N", "2b", 0, 0, 0.5], ["N", "4e", 0, 0, 0.1015], ["N", "4e", 0, 0, 0.3004]], "relaxed_in": "r²SCAN", "starting_structure": "a calculated one, made by putting other elements into a structure from the Materials Project or the Crystallography Open Database and relaxing it with the learned potential PET-OMat"}, "ground_state": {"method": "r²SCAN", "program": "dft", "energy_above_hull_meV_per_atom": 14, "magnetic_order": "antiferromagnetic"}, "notes_on_the_results": {"notes": ["With 2% less and more volume (steps of 0.02 in ln V), and the shape and atoms relaxed, in the same magnetic order, the pressure changes by +5.61 and −5.10 GPa, which is a bulk modulus of 268 GPa. Each 1% of volume changes a by 0.31% and c by 0.38%.", "The integral of the spin density's size, which is 0.43 μB per atom, changes by −1.38% when squeezed and by +1.46% when stretched, so d ln m/d ln V is 0.71."]}, "run_times": {"this_property": ["r²SCAN relaxation in a fixed cell, 8 runs (20 atoms, 480 k-points, spin-polarised): from 20 s (1 step) to 39 s (4 steps) on 16 vCPUs (AMD EPYC), summing to 4.4 min."]}}